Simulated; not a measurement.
{"formula": "Zn5Te4S", "space_group": "Imm2", "property": "point defect", "of": {"defect": "Te vacancy", "site": ["Te", "4d", 0, 0.3048, 0.2916]}, "method": {"name": "DD-RSH-CAM supercell at one k-point, with the atoms held where r²SCAN+rVV10 left them after a search in PBEsol, and corrected for its size", "program": "VASP 6.6.1, with our DFT code for the band gap and the permittivities, and pydefect 0.10.1 for the correction", "known_error": "Seven anion vacancies' levels were 0.2 eV from measured ones on average."}, "notes": ["Charges from +2 to −4 were calculated, in a supercell of 50 atoms whose images lie 10.3 Å apart. There, at one mean-value k-point, away from Γ, VASP relaxed 21 defect structures with PBEsol, and then, with r²SCAN+rVV10, the best at each charge that the defect held. A relaxation stops, often at its first step in the second functional, once it is predicted to gain under 4 meV more in the first or 8 meV in the second, and that gain is counted. One that runs out of steps may have up to 50 meV left. The size correction (after Kumagai and Oba) uses a static permittivity of 10.1 to 10.5 by axis. Of two sites it is on the one that is lowest at a charge of +2, by 0.01 eV in PBEsol. Its other charges were started only there, and on another site its levels may differ.", "VASP then ran DD-RSH-CAM on six of the defect's structures and on the perfect cell, with the atoms held. Those are the states that were stable in r²SCAN or might become so, and the hybrid hasn't tested any other charge. The valence-band top is the perfect cell's highest level, moved by r²SCAN's step from its k-point to the true top, and the gap of 2.4 eV is DD-RSH-CAM's by our DFT code. These values leave out spin–orbit coupling, which narrows the ground state's gap by 0.16 eV. DD-RSH-CAM's share of exact exchange falls from 100% at short range to 13% at long range, which is the inverse of the crystal's electronic permittivity, and is half way between at 0.4 Å.", "Only the nearest neighbours are listed, so longer bonds may be left out.", "The remaining notes are on the crystal's structure and ground state.", "The gap in r²SCAN+rVV10 is typically 20 to 30% too narrow, by our tests.", "With spin–orbit coupling a gap in r²SCAN+rVV10 is usually too narrow, so it needn't be nearer the real one than the gap without."], "values": {"host_band_gap_eV": 2.36, "stable_charges": [2, 0, -2], "transition_levels": [{"charges": "+2/0", "above_valence_band_eV": 0.66, "below_conduction_band_eV": 1.7}, {"charges": "0/-2", "above_valence_band_eV": 1.91, "below_conduction_band_eV": 0.45}]}, "structure": {"cell": {"a": 4.204, "b": 21.059, "c": 5.909}, "sites": [["Zn", "2a", 0, 0, 0], ["Zn", "4d", 0, 0.2007, 0.0522], ["Zn", "4d", 0, 0.4113, 0.0535], ["Te", "4d", 0, 0.0953, 0.2894], ["Te", "4d", 0, 0.3048, 0.2916], ["S", "2b", 0, 0.5, 0.2928]], "relaxed_in": "r²SCAN+rVV10", "starting_structure": "a calculated one, made by putting other elements into a structure from the Materials Project or the Crystallography Open Database and relaxing it with the learned potential PET-OMat"}, "ground_state": {"method": "r²SCAN+rVV10", "program": "our DFT code", "energy_above_hull_meV_per_atom": 30, "magnetic_order": "none"}, "notes_on_the_results": {"notes": ["As the Fermi level rises through the gap, the defect's charge goes from +2 to 0, then −2. (+2/0) lies 0.66 eV above the valence-band top and 1.70 eV below the conduction-band bottom. It takes more than one electron at once (negative U), and there the charge +1 lies 0.53 eV higher. (0/−2) lies 1.91 eV above the valence-band top and 0.45 eV below the conduction-band bottom. It takes more than one electron at once (negative U), and there the charge −1 lies 0.14 eV higher.", "Counting from the valence-band top, the study from r²SCAN+rVV10's energies, in HSE06's gap of 2.0 eV, has (+2/0) at 0.52 eV; (0/−2) at 1.45 eV. That puts (+2/0) 1.44 eV and (0/−2) 0.52 eV below HSE06's conduction-band bottom.", "At a charge of +2, its 4 nearest Zn (at first 2.61 to 2.65 Å away) move about 0.55 Å outwards. At a charge of 0, its 4 nearest Zn (at first 2.61 to 2.65 Å away) move by up to 0.6 Å outwards and 0.7 Å inwards. At a charge of −2, one Zn atom nearby moves 1.8 Å towards the site, and then has 3 Zn at 2.40 to 2.79 Å, while one other Zn atom moves 0.9 Å towards the site."]}, "run_times": {"this_property": ["Our DFT code, r²SCAN DFPT permittivity and Born charges with their ground state (10 atoms, 96 k-points, 432-point k-mesh for the density and further k-points of its own for the field's response): 1.8 min on 16 vCPUs (AMD EPYC).", "Our DFT code, RPA@r²SCAN dielectric matrix at one q-point with its ground state (10 atoms, 9 k-points, 1,091 empty bands, 150 eV screening cutoff): 64 s on 16 vCPUs (AMD EPYC).", "Our DFT code, DD-RSH-CAM single point (10 atoms, 64 k-points): 2.1 min on 16 vCPUs (AMD EPYC).", "Our DFT code, DD-RSH-CAM's screened stand-in single point with band energies (10 atoms, 64 k-points, bands at 1 k-point): 2.7 min on 16 vCPUs (AMD EPYC).", "Our DFT code, r²SCAN single point, 2 runs (10 atoms): 11 s (40 k-points) and 23 s (200 k-points) on 4 vCPUs (AMD EPYC).", "Our DFT code, r²SCAN single point with band energies, 3 runs (10 atoms): from 10 s (40 k-points, bands at 8 k-points) to 23 s (40 k-points, bands at 60 k-points) on 4 vCPUs, summing to 46 s.", "Our DFT code, HSE06 single point with band energies (10 atoms, 48 k-points, bands at 1 k-point): 91 s on 16 vCPUs (AMD EPYC).", "Our DFT code, r²SCAN DFPT Γ-point phonons, permittivity and Born charges with their ground state (10 atoms, 64 k-points, 432-point k-mesh for the density and further k-points of its own for the field's response): 7.2 min on 4 vCPUs (Intel Xeon Platinum 8488C).", "pydefect, finite-size charge corrections, 28 runs: 2 to 3 s each on 4 vCPUs, summing to 65 s.", "Its runs, timed or not, include those on the perfect crystal, and the semilocal search for the defect's structures."]}}